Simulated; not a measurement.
{"formula": "Ti3CrIr2", "space_group": "Cmmm", "property": "Mössbauer parameters", "of": {"nucleus": "193Ir"}, "method": {"name": "r²SCAN", "program": "dft", "known_error": "These runs use's own PAW data, which differ from the ground state's."}, "notes": ["Spin–orbit coupling is left out, which can move the gradients at and beside Ir. In our tests it moved some heavy elements' by next to nothing, and Bi's in Bi₂Se₃ by over half."], "values": {"sites": {"Ir": {"isomer_shift_mm_per_s": 1.55, "quadrupole_splitting_mm_per_s": 2.19, "Vzz_1e21_V_per_m2": 14.2, "asymmetry": 0.08, "Vzz_axis": "along c"}}}, "structure": {"cell": {"a": 4.371, "b": 12.94, "c": 3.044}, "sites": [["Ti", "2a", 0, 0, 0], ["Ti", "4i", 0, 0.3417, 0], ["Cr", "2c", 0.5, 0, 0.5], ["Ir", "4j", 0, 0.1674, 0.5]], "relaxed_in": "r²SCAN", "starting_structure": "a guess, made by putting other elements into another crystal's structure, and relaxing or resizing it with learned potentials"}, "ground_state": {"method": "r²SCAN", "program": "dft", "energy_above_hull_meV_per_atom": 0, "magnetic_order": "none"}, "notes_on_the_results": {"notes": ["The parameters are for atoms at rest. Velocities are for the γ ray of 73 keV. The splitting has the sign of eQVzz, for the ground level's tabulated quadrupole moment Q of +751 mb (Stone, IAEA, INDC(NDS)-0833, 2021).", "By Löwdin's projections in the DFT code, Ir's d orbitals hold 7.97 electrons, and dxy + dx²−y² − (dxz + dyz)/2 − dz² is +0.02, with z along the axis of Vzz. These counts move charge from anions to cations, so they compare only between sites with like neighbours, and to about 0.03 electron. A positive imbalance makes Vzz more positive, but uneven p orbitals, which aren't counted, often outweigh it.", "The isomer shift is against Ir metal, from the density at the nucleus by a straight line that is fitted to the measured shifts of 7 sites. So few sites make the known error itself unsure, and five of them are complex ions, which we calculated in salts of our own choice."]}, "run_times": {"this_property": ["r²SCAN single point with electric field gradients (6 atoms, 4,480 k-points): 80 s on 4 vCPUs (Intel Xeon).", "r²SCAN single point with electric field gradients on a coarser k-mesh as a check (6 atoms, 2,176 k-points): 40 s on 4 vCPUs (Intel Xeon).", "r²SCAN single point (6 atoms, 1,080 k-points): 28 s on 4 vCPUs (AMD EPYC).", "Together these used 9.9 vCPU-minutes."]}}